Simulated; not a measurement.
{"formula": "LiAg2Bi3Se6", "space_group": "C2/m", "property": "Bader charges", "method": {"name": "r²SCAN+rVV10, with Bader's analysis of the density", "program": "our DFT code", "known_error": "In our tests on over 100 crystals, our DFT code's and VASP's mean charges of an element differed by 0.01 e in the median, and by about 0.3 e at most, in perchlorates, where our DFT code's match a calculation with all the electrons."}, "notes": ["Sites are numbered by element in the order of the structure's list, and are given only where an element's atoms differ by 0.05 e or more.", "A Bader charge is not an oxidation state: in a salt it's usually smaller, and in an alloy it also counts how the atoms share the space.", "Our own script averages the atoms' charges, and gives any maximum of the density on a bond between two like atoms of a non-metal or metalloid to those atoms.", "The values leave out spin–orbit coupling.", "The remaining notes are on the crystal's structure and ground state.", "r²SCAN+rVV10 puts Cu's and Ag's filled d levels too high, so such a compound's gap is typically 0.6 to 1.1 eV too narrow, and can close.", "With spin–orbit coupling a gap in r²SCAN+rVV10 is usually too narrow, so it needn't be nearer the real one than the gap without."], "values": {"mean_charges_e": {"Li": 0.9, "Ag": 0.4, "Bi": 1.13, "Se": -0.85}, "charges_of_unlike_sites_e": {"Se1": -0.85, "Se2": -0.75, "Se3": -0.94}, "mean_basin_volumes_Å3": {"Li": 4.1, "Ag": 19.5, "Bi": 23.4, "Se": 29.6}}, "structure": {"cell": {"a": 17.748, "b": 4.13, "c": 8.099, "beta": 101.52}, "sites": [["Li", "2a", 0, 0, 0], ["Ag", "4i", 0.3337, 0, 0.6711], ["Bi", "2c", 0, 0, 0.5], ["Bi", "4i", 0.3334, 0, 0.1687], ["Se", "4i", 0.1612, 0, 0.0859], ["Se", "4i", 0.1694, 0, 0.5709], ["Se", "4i", 0.5003, 0, 0.2409]], "relaxed_in": "r²SCAN+rVV10", "starting_structure": "a calculated one from the Alexandria database"}, "ground_state": {"method": "r²SCAN+rVV10", "program": "our DFT code", "energy_above_hull_meV_per_atom": 2, "magnetic_order": "none"}, "run_times": {"this_property": ["Our DFT code, r²SCAN+rVV10 single point with Bader charges (12 atoms, 162 k-points): 19 s on 16 vCPUs (Intel Xeon)."]}}